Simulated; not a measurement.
{"material": "amorphous Ge₂₇Se₂₆Te₂₆S₂₁", "family": "selector and phase-change alloys", "design": {"base": "Se", "second": "Ge", "second_percent": 27, "third": "Te", "third_percent": 26, "fourth": "S", "fourth_percent": 21}, "nominal_atomic_percent": {"Ge": 27.0, "S": 21.0, "Se": 26.0, "Te": 26.0}, "method": "One cell of this glass, which learned potentials quenched from the melt and DFT then relaxed. One cell's values scatter about the glass's. The melts were cooled under a load, which was chosen to bring six trial glasses near their measured densities. So fast a quench leaves more disorder than a real glass has, and the composition may really crystallise or unmix. VASP then calculated the cells in r²SCAN+rVV10 at one k-point, without spin. A cell counts as relaxed if no force is over 0.15 eV/Å. A learned potential proposes how the ions follow a strain or a field, and directions in which it slides are pinned. That can leave one cell's modulus a fifth too high. The moduli are Voigt's averages, an upper bound. Neighbours are counted within 0.4 Å of the sum of their covalent radii but not across four-membered rings, and their means are over the atoms. The mean bond length averages each kind of bond's median. The formation energy is from the elements' crystals and molecules, whose runs had their own cutoff and k-meshes, with no correction. The electrons' responses are plain r²SCAN's. The spectrum is of independent electrons on a finer mesh, with the empty bands raised by HSE06's shift. Tauc's line is fitted where α is 100,000 to 400,000 per cm. The index is at 1550 nm, from that spectrum alone. The index leaves out the defects' absorption, below the Tauc gap or under 0.25 eV in r²SCAN. A nearly gapless cell's index can be a fifth from the others'.", "check_against_measurements": {"summary": "Against measurements on chalcogenide films and glasses, this method's mean error, and its root-mean-square error in a change, were: density 3% low and 4% (32 cases, and 1 with no value); Young's modulus 14% low and 20% (32 cases); index 7% high and 11% (18 cases); dielectric constant κ 4% high and 24% (8 cases, and 2 with no value); Tauc gap 22% low and 29% (27 cases). Over amorphous materials of all sorts, they were 1% high and 2% for 50 bond lengths, and 1% high and 13% for 53 coordination numbers. Between like materials the Tauc gap did no better than predicting no change. There were too few cases to judge dielectric constant κ. No formation energy or thermal conductivity was compared.", "properties": {"density": {"bar": "met", "least_change_taken_as_resolved": "10%"}, "Young's modulus": {"bar": "missed, with an error in a change of 20%, against a bar of 13% and 44% for predicting no change", "least_change_taken_as_resolved": "22%"}, "refractive index": {"bar": "missed, with an error in a change of 11%, against a bar of 3.5% and 22% for predicting no change", "least_change_taken_as_resolved": "13%"}, "mean bond length": {"bar": "missed, with an error in a change of 2.7% among films, against a bar of 2% and 22% for predicting no change", "least_change_taken_as_resolved": "4%"}, "mean coordination number": {"bar": "missed, with an error in a change of 13% (15% among films), against a bar of 10% and 69% for predicting no change", "least_change_taken_as_resolved": "17%"}}, "failed": {"Tauc gap, between like materials": "an error in a change of 29%, against a bar of 9% and 24% for predicting no change"}}, "atoms_in_the_cell": {"Ge": 27, "S": 21, "Se": 26, "Te": 26}, "density_g_per_cm3": 4.337, "youngs_modulus_gpa": 19.501, "mean_coordination": 2.6, "mean_bond_length_angstrom": 2.444, "formation_energy_ev_per_atom": -0.134, "bulk_modulus_gpa": 14.52, "shear_modulus_gpa": 7.641, "failures": [], "structure_from_the_learned_potential": {"cubic_cell_side_angstrom": 14.515, "positions_angstrom": {"Ge": [[5.406, 13.827, 10.172], [7.9, 12.052, 2.294], [9.542, 6.552, 2.568], [10.423, 12.586, 5.241], [6.733, 8.515, 2.929], [4.888, 6.858, 7.441], [0.185, 9.666, 6.836], [14.017, 12.56, 5.003], [11.1, 5.306, 11.392], [13.626, 1.449, 3.631], [1.05, 2.304, 1.411], [10.269, 12.142, 14.21], [1.276, 9.51, 0.4], [8.694, 2.964, 9.886], [1.302, 5.246, 8.211], [4.03, 9.081, 12.328], [9.815, 12.174, 8.261], [1.691, 2.095, 12.404], [12.779, 7.12, 8.281], [9.7, 14.514, 11.813], [3.343, 6.676, 10.613], [11.301, 5.295, 14.416], [8.832, 0.481, 0.646], [10.386, 3.084, 2.678], [5.409, 2.061, 11.227], [12.3, 12.145, 11.4], [1.262, 13.336, 10.936]], "S": [[5.247, 7.264, 4.058], [7.075, 13.571, 0.85], [11.944, 14.344, 11.53], [0.601, 3.291, 13.967], [10.801, 13.968, 0.866], [8.943, 12.518, 12.439], [4.806, 5.61, 9.278], [13.61, 5.11, 7.807], [14.362, 8.626, 8.788], [8.821, 8.321, 3.743], [14.473, 11.546, 11.17], [12.841, 5.215, 12.789], [1.324, 5.757, 10.397], [5.719, 0.086, 12.248], [8.999, 1.558, 13.225], [13.843, 11.715, 7.069], [5.026, 1.288, 9.168], [12.126, 12.141, 3.86], [2.989, 8.857, 10.352], [11.654, 3.305, 0.861], [12.056, 11.108, 13.398]], "Se": [[14.486, 0.333, 5.561], [9.377, 10.781, 6.372], [4.22, 6.751, 12.801], [14.217, 0.373, 1.601], [10.241, 4.937, 4.14], [8.692, 13.595, 3.95], [8.675, 0.585, 9.729], [11.429, 7.226, 1.266], [11.339, 1.517, 4.179], [0.052, 3.597, 3.155], [0.325, 0.2, 9.256], [10.905, 13.968, 7.113], [7.048, 3.772, 11.4], [7.643, 5.634, 1.422], [6.036, 10.779, 3.1], [11.018, 3.185, 10.403], [11.208, 10.861, 9.709], [11.189, 7.286, 10.075], [9.388, 5.501, 13.022], [6.823, 7.72, 0.689], [3.717, 3.342, 12.265], [3.0, 10.689, 13.725], [8.236, 2.259, 2.11], [13.793, 8.373, 5.044], [1.759, 14.33, 13.039], [9.422, 10.577, 1.232]], "Te": [[6.131, 13.105, 6.43], [3.602, 1.976, 1.538], [6.567, 5.82, 5.693], [1.453, 11.685, 3.494], [5.548, 2.687, 5.19], [5.709, 9.297, 7.872], [2.726, 9.819, 6.427], [8.145, 8.379, 8.716], [0.033, 2.439, 10.43], [2.485, 6.887, 6.262], [2.225, 8.237, 2.486], [0.003, 7.772, 13.586], [4.062, 4.629, 2.087], [6.294, 10.336, 12.285], [7.925, 8.326, 11.53], [14.392, 11.531, 1.21], [1.644, 6.02, 0.906], [3.417, 13.538, 6.864], [3.363, 12.169, 9.845], [8.224, 1.747, 6.164], [7.238, 12.104, 9.229], [8.662, 4.068, 7.492], [2.837, 3.743, 5.081], [11.553, 7.982, 6.195], [4.587, 0.104, 4.443], [2.055, 2.874, 7.591]]}}, "structure_relaxed_by_dft": {"cubic_cell_side_angstrom": 14.526, "positions_angstrom": {"Ge": [[5.388, 13.782, 10.19], [7.894, 12.06, 2.35], [9.596, 6.57, 2.628], [10.51, 12.572, 5.268], [6.763, 8.525, 2.865], [4.929, 6.817, 7.274], [0.129, 9.642, 6.724], [14.041, 12.598, 4.958], [11.044, 5.437, 11.416], [13.599, 1.53, 3.672], [1.008, 2.382, 1.465], [10.225, 12.177, 14.253], [1.318, 9.557, 0.402], [8.68, 2.959, 9.883], [1.311, 5.21, 8.144], [4.165, 9.004, 12.357], [9.794, 12.311, 8.323], [1.704, 2.136, 12.504], [12.769, 7.08, 8.196], [9.664, 0.032, 11.898], [3.423, 6.659, 10.506], [11.28, 5.324, 14.453], [8.801, 0.494, 0.714], [10.381, 3.094, 2.72], [5.377, 2.049, 11.178], [12.288, 12.212, 11.496], [1.307, 13.368, 11.114]], "S": [[5.249, 7.272, 3.96], [7.044, 13.595, 0.931], [11.928, 14.41, 11.676], [0.641, 3.407, 14.034], [10.775, 13.995, 0.92], [8.858, 12.57, 12.502], [4.804, 5.531, 9.093], [13.618, 5.062, 7.783], [14.33, 8.608, 8.688], [8.823, 8.337, 3.794], [14.467, 11.603, 11.335], [12.808, 5.263, 12.792], [1.368, 5.825, 10.302], [5.716, 0.099, 12.239], [8.959, 1.595, 13.309], [13.845, 11.706, 7.014], [5.047, 1.207, 9.125], [12.154, 12.166, 3.795], [3.273, 8.871, 10.282], [11.589, 3.297, 0.848], [12.006, 11.123, 13.461]], "Se": [[14.431, 0.355, 5.604], [9.482, 10.802, 6.486], [4.169, 6.637, 12.755], [14.153, 0.467, 1.629], [10.268, 4.928, 4.2], [8.711, 13.57, 4.027], [8.698, 0.553, 9.761], [11.512, 7.218, 1.356], [11.327, 1.56, 4.274], [14.505, 3.691, 3.163], [0.702, 0.333, 9.388], [11.019, 13.982, 7.11], [7.028, 3.747, 11.411], [7.703, 5.607, 1.525], [6.028, 10.777, 3.094], [10.948, 3.256, 10.523], [11.162, 10.979, 9.787], [11.155, 7.326, 9.976], [9.384, 5.787, 13.07], [6.947, 7.672, 0.644], [3.727, 3.359, 12.247], [3.21, 10.597, 13.804], [8.214, 2.25, 2.197], [13.777, 8.341, 4.907], [1.857, 14.403, 13.197], [9.387, 10.586, 1.246]], "Te": [[5.96, 13.129, 6.271], [3.573, 2.044, 1.587], [6.559, 5.748, 5.515], [1.552, 11.86, 3.466], [5.627, 2.738, 5.298], [5.841, 9.259, 7.524], [2.683, 9.815, 6.52], [8.218, 8.269, 8.526], [14.429, 2.348, 10.681], [2.502, 6.842, 6.155], [2.114, 8.328, 2.559], [14.489, 7.897, 13.602], [4.057, 4.699, 2.193], [6.642, 9.816, 12.346], [7.23, 7.518, 10.977], [0.107, 11.723, 1.123], [1.653, 6.124, 0.875], [3.248, 13.383, 6.757], [3.35, 12.122, 10.032], [8.319, 1.713, 6.159], [7.184, 12.049, 9.252], [8.609, 4.051, 7.495], [2.923, 3.816, 5.03], [11.55, 7.906, 6.083], [4.435, 0.249, 4.484], [2.131, 2.849, 7.601]]}}, "run_times": ["melt and quench on a learned NEP in LAMMPS, and an anneal on PET-MAD-S 1.6, 6 runs (100 atoms): 989 to 1,178 s each on 4 vCPUs (AMD EPYC).", "r²SCAN+rVV10 relaxation in VASP, 6 runs (100 atoms): 787 to 1,334 s each on 16 vCPUs (AMD EPYC, Intel Xeon).", "r²SCAN response to a field in VASP, 4 runs (100 atoms): 2,172 to 6,740 s each on 16 vCPUs (AMD EPYC).", "r²SCAN+rVV10 force constants in VASP, 4 runs (100 atoms): 584 to 649 s each on 16 vCPUs (AMD EPYC, Intel Xeon).", "r²SCAN+rVV10 elastic constants in VASP, 6 runs (100 atoms): 798 to 1,994 s each on 16 vCPUs (AMD EPYC, Intel Xeon).", "HSE06 levels in VASP, 4 runs (100 atoms): 144 to 190 s each on 16 vCPUs (AMD EPYC, Intel Xeon).", "r²SCAN optical spectrum in VASP, 4 runs (100 atoms): 410 to 1,403 s each on 16 vCPUs (AMD EPYC, Intel Xeon)."]}